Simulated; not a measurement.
{"formula": "Cu2O3", "space_group": "R-3c", "property": "orbital make-up of the electronic states", "method": {"name": "r²SCAN, with Löwdin's projections of the states", "program": "our DFT code", "known_error": "In our tests on 61 crystals, our DFT code and VASP agreed within 0.05 eV on a centre and 1 point on a share nine times in ten, but another choice of orbitals often changes a share by 10 to 60% of itself, and typically moves a centre by 0.1 eV, or by 0.3 for an early metal's d and 0.7 for a metal's p."}, "notes": ["Our DFT code projects the states on free atoms' orbitals, made orthogonal by Löwdin's method, and our own script averages over energy, so counts and shares are approximate.", "A shell's centre is the mean energy of the middle 80% of its filled states, over all its element's atoms, and its marks are the means around their 10% and 90% points. Its count includes its share of the bonds, so a formally empty shell has one too.", "What a shell has below the lowest energy that is counted, as in the 2s bands of N, O and F, is left out, so its count can be short.", "Energies are from the valence-band top, and states are counted down to −12 eV. A shell may have gaps between its marks, so its centre is a mean and needn't be a level. Weight in a distant band can pull a mark far out, and the centre too.", "The shares of the highest filled and the lowest empty state are means over any states that are degenerate with them. Those within 0.3 eV can differ, since a flatter band nearby can outweigh that state.", "The rest of the states lies in shells that aren't named, such as most elements' outer s, or in no orbital, as between the atoms. Most metals' empty p shells aren't projected on, so their neighbours' counts and shares take in part of that weight.", "The remaining notes are on the crystal's structure and ground state.", "r²SCAN can choose the wrong magnetic order, or give one to a crystal that really has none."], "caution": "The crystal's structure or ground state is in some doubt; see the notes after the results.", "structure": {"cell": {"a": 4.915, "c": 13.437}, "sites": [["Cu", "12c", 0, 0, 0.1521], ["O", "18e", 0.3055, 0, 0.25]], "relaxed_in": "r²SCAN", "starting_structure": "a calculated one from the Alexandria database"}, "values": {"filled_shells": {"Cu 3d": {"electrons_per_atom": 8.9, "centre_eV": -3.65, "lower_mark_eV": -6.0, "upper_mark_eV": -1.5}, "O 2p": {"electrons_per_atom": 5.0, "centre_eV": -3.46, "lower_mark_eV": -6.4, "upper_mark_eV": -0.7}}, "shares_within_0.3_eV_of_the_valence_band_top_percent": {"O 2p": 69, "Cu 3d": 28, "the rest": 2}, "shares_within_0.3_eV_of_the_conduction_band_bottom_percent": {"Cu 3d": 49, "O 2p": 46, "the rest": 5}, "shares_of_the_highest_filled_state_percent": {"O 2p": 72, "Cu 3d": 26, "the rest": 2}, "shares_of_the_lowest_empty_state_percent": {"Cu 3d": 50, "O 2p": 43, "the rest": 7}}, "ground_state": {"method": "r²SCAN", "program": "our DFT code", "energy_above_hull_meV_per_atom": 66, "magnetic_order": "antiferromagnetic"}, "notes_on_the_results": {"notes": ["The remaining notes are on the crystal's structure and ground state.", "Without a U, the gap in r²SCAN of a compound with moments on an open d shell can be several times too narrow."]}, "run_times": {"this_property": ["Our DFT code, r²SCAN single point with density of states (10 atoms, 7×7×7 k-mesh, 14×14×14 k-mesh for the density of states, spin-polarised): 34 s on 16 vCPUs (AMD EPYC)."]}}